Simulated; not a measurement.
{"formula": "Y3Cu4Si4", "space_group": "Immm", "property": "surface energy and work function", "of": {"face": "(1 2 1)", "termination": "Cu, with Si at 0.19 Å beneath it as cut"}, "method": {"name": "r²SCAN on a slab", "program": "dft", "known_error": "In our r²SCAN tests, work functions were 0.2 eV too low on average and up to 0.7 (37 faces of 16 crystals), and five elements' mean surface energies within 21% of measurement; compounds' are untested."}, "notes": ["The surface stress is rough: in our test on one face of a metal, it went from 0.8 to 1.9 N/m with the mesh and the thickness.", "The cut breaks 13.7 Y–Cu (2.94 to 3.33 Å), 10.9 Y–Si (2.92 to 2.98 Å), 8.2 Cu–Si (2.49 to 2.57 Å), 2.7 Cu–Cu (2.47 Å) and 1.4 Si–Si (2.40 Å) bonds per nm², for the two new faces together.", "The slab is bare and stoichiometric. A learned potential (PET-OMat) chose its cut and starting positions, from which r²SCAN relaxed it. A reconstruction may have been missed, and no other thickness was tried."], "structure": {"cell": {"a": 4.129, "b": 6.526, "c": 13.664}, "sites": [["Y", "2a", 0, 0, 0], ["Y", "4j", 0.5, 0, 0.3696], ["Cu", "8l", 0, 0.3107, 0.3315], ["Si", "4h", 0, 0.1842, 0.5], ["Si", "4i", 0, 0, 0.2162]], "relaxed_in": "r²SCAN", "starting_structure": "a calculated one from the Materials Project", "slab": {"atoms": 55, "thickness_A": 12.6, "surface_cell": {"a": 7.85, "b": 9.78, "gamma": 107.6}}}, "values": {"surface_energy_J_per_m2": 1.39, "work_function_eV": 3.9, "tensile_surface_stress_averaged_over_directions_N_per_m": 1.2, "outer_atoms_move_out_from_slab_middle_A": {"Cu": -0.28}}, "ground_state": {"method": "r²SCAN", "program": "dft", "energy_above_hull_meV_per_atom": 13, "magnetic_order": "none"}, "run_times": {"this_property": ["The learned potential PET-OMat, first guess at the structure, which DFT may not use (11 atoms): 11 s on 4 vCPUs (AMD EPYC).", "The learned potential PET-OMat, screening and relaxations of candidate slabs, 3 runs (at most 112 atoms): from 46 s (1 face) to 4.7 min (13 faces) on 16 vCPUs, summing to 6.5 min.", "r²SCAN relaxation in a fixed cell, 4 runs (cell with vacuum, 5 steps): from 34 s (22 atoms, 54 k-points) to 71 s (55 atoms, 20 k-points) on 16 vCPUs (AMD EPYC), summing to 3.8 min.", "r²SCAN single point, 8 runs: from 34 s (11 atoms, 1,092 k-points) to 75 s (55 atoms, 42 k-points, cell with vacuum) on 16 vCPUs (AMD EPYC), summing to 7.2 min.", "Together these used 4.7 vCPU-hours.", "These runs were for 4 cuts of its faces together."]}}